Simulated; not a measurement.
{"formula": "SrY2S3", "space_group": "Immm", "property": "plasma frequency and Fermi velocity", "method": {"name": "r²SCAN", "program": "The DFT code and BoltzTraP2 26.3.1", "known_error": "In our tests on 28 metals, its plasma frequencies missed the measured ones by 13% in the median and were mostly too high, most of all in the magnets Fe and FeSn, at 1.7 and 2.6 times the measured."}, "notes": ["BoltzTraP2 interpolated the bands from 639 irreducible k-points. The sums over the Fermi surface are at 300 K, without spin–orbit coupling. The plasma frequency is Drude's, unscreened. All electrons are taken to have one mean free path λ, which isn't calculated. Correlations that make electrons heavier are left out."], "caution": "The crystal's structure or ground state is in some doubt; see the notes after the results.", "structure": {"cell": {"a": 3.991, "b": 5.69, "c": 12.041}, "sites": [["Sr", "2a", 0, 0, 0], ["Y", "4i", 0, 0, 0.3381], ["S", "2d", 0.5, 0, 0.5], ["S", "4j", 0.5, 0, 0.1769]], "relaxed_in": "r²SCAN", "starting_structure": "a calculated one from the Alexandria database"}, "values": {"plasma_frequency_eV": 4.97, "rms_fermi_velocity_1e5_m_per_s": 7.9, "resistivity_times_mean_free_path_1e-16_ohm_m2": 16.0, "lowest_plasma_frequency_eV": 4.37, "highest_plasma_frequency_eV": 5.32, "resistivity_times_mean_free_path_along_best_axis_1e-16_ohm_m2": 13.7, "resistivity_times_mean_free_path_along_worst_axis_1e-16_ohm_m2": 20.1}, "ground_state": {"method": "r²SCAN", "program": "dft", "energy_above_hull_meV_per_atom": 50, "magnetic_order": "none"}, "notes_on_the_results": {"notes": ["The plasma frequency is 5.32 eV along a, 5.17 along b and 4.37 along c, with a root mean square of 4.97. On their own k-mesh, these sums have 0.35 states per eV and atom at the Fermi level.", "The resistivity times λ is 13.7 × 10⁻¹⁶ Ω m² along a, 15.6 along b and 20.1 along c, with a harmonic mean of 16.0.", "The remaining notes are on the crystal's structure and ground state.", "Another structure of this formula, one from OQMD in space group P-3m1, lies 36 meV per atom below the crystal."]}, "run_times": {"this_property": ["r²SCAN single point with band energies (6 atoms, 320 k-points, bands at 98 k-points): 17 s on 4 vCPUs (Intel Xeon).", "r²SCAN single point with band energies, 4 runs (6 atoms, 320 k-points): from 10 s (bands at 249 k-points) to 14 s (bands at 320 k-points) on 16 vCPUs (Intel Xeon), summing to 48 s.", "BoltzTraP2, band interpolation and Boltzmann transport, 3 runs (6 atoms, 3 bands): from 6 s (98 irreducible k-points) to 7 s (249 irreducible k-points) on 4 vCPUs (AMD EPYC), summing to 19 s.", "Together these used 15 vCPU-minutes."]}}